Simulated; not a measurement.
{"formula": "Mg3ScS4", "space_group": "I4/mmm", "property": "Bader charges", "method": {"name": "r²SCAN, with Bader's analysis of the density", "program": "our DFT code", "known_error": "In our tests on over 100 crystals, our DFT code's and VASP's mean charges of an element differed by 0.01 e in the median, and by about 0.3 e at most, in perchlorates, where our DFT code's match a calculation with all the electrons."}, "notes": ["A Bader charge is not an oxidation state: in a salt it's usually smaller, and in an alloy it also counts how the atoms share the space.", "Our own script averages the atoms' charges, and gives any maximum of the density on a bond between two like atoms of a non-metal or metalloid to those atoms.", "Electrons between the atoms, as in an electride, count as an atom's unless the density has a maximum there."], "caution": "The crystal's structure or ground state is in some doubt; see the notes after the results.", "structure": {"cell": {"a": 5.202, "c": 10.502}, "sites": [["Mg", "2a", 0, 0, 0], ["Mg", "4d", 0, 0.5, 0.25], ["Sc", "2b", 0, 0, 0.5], ["S", "4c", 0, 0.5, 0], ["S", "4e", 0, 0, 0.2455]], "relaxed_in": "r²SCAN", "starting_structure": "a calculated one from the Alexandria database"}, "values": {"mean_charges_e": {"Mg": 1.71, "Sc": 1.63, "S": -1.69}, "mean_basin_volumes_Å3": {"Mg": 5.6, "Sc": 11.1, "S": 28.5}}, "ground_state": {"method": "r²SCAN", "program": "our DFT code", "energy_above_hull_meV_per_atom": 91, "magnetic_order": "antiferromagnetic"}, "notes_on_the_results": {"notes": ["The remaining notes are on the crystal's structure and ground state.", "Only some starts reach its moments, and DFT often gives such a metal moments that the real one lacks, so this one's may not be real."]}, "run_times": {"this_property": ["Our DFT code, r²SCAN single point with Bader charges (16 atoms, 300 k-points, spin-polarised): 21 s on 16 vCPUs (Intel Xeon)."]}}